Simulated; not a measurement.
{"formula": "ScPt2Sn", "space_group": "Pmmn", "property": "electric field gradients and quadrupole couplings", "method": {"name": "r²SCAN", "program": "dft", "known_error": "These runs use's own PAW data, which differ from the ground state's."}, "notes": ["The gradients are for atoms at rest. Vzz is the tensor's principal value of largest size. A coupling is the size of eQVzz/h, for the isotope's tabulated quadrupole moment Q (Stone, IAEA, INDC(NDS)-0833, 2021).", "Spin–orbit coupling is left out, which can move the gradients at and beside Pt and Sn. In our tests it moved some heavy elements' by next to nothing, and Bi's in Bi₂Se₃ by over half.", "We haven't compared a gradient at Pt with measurement, so the known error doesn't cover it."], "caution": "Some of these results are doubtful; see the notes after them.", "values": {"sites": {"Sc": {"Vzz_1e21_V_per_m2": 0.37, "asymmetry": 0.68, "isotope": "45Sc", "quadrupole_coupling_size_MHz": 1.96, "highest_NQR_line_MHz": 0.399}, "Pt": {"Vzz_1e21_V_per_m2": -2.54, "asymmetry": 0.6, "Vzz_axis": "towards a neighbouring Pt"}, "Sn": {"Vzz_1e21_V_per_m2": -8.0, "asymmetry": 0.05}}}, "structure": {"origin_choice": 2, "cell": {"a": 4.861, "b": 5.844, "c": 4.939}, "sites": [["Sc", "2a", 0.25, 0.25, 0.2075], ["Pt", "4e", 0.25, 0.0007, 0.6976], ["Sn", "2b", 0.25, 0.75, 0.2071]], "relaxed_in": "r²SCAN", "starting_structure": "a calculated one from the Alexandria database"}, "ground_state": {"method": "r²SCAN", "program": "dft", "energy_above_hull_meV_per_atom": 74, "magnetic_order": "none"}, "notes_on_the_results": {"notes": ["By Löwdin's projections in the DFT code, Pt's d orbitals hold 9.07 electrons, and dxy + dx²−y² − (dxz + dyz)/2 − dz² is +0.07, with z along the axis of Vzz. These counts move charge from anions to cations, so they compare only between sites with like neighbours, and to about 0.03 electron. A positive imbalance makes Vzz more positive, but uneven p orbitals, which aren't counted, often outweigh it.", "The gradient at Pt is what is left of large parts that cancel.", "At Sc and Sn, a coarser mesh of k-points may change the gradient by up to a quarter, or by 0.04 × 10²¹ V/m² where it is small.", "The remaining notes are on the crystal's structure and ground state.", "Another structure of this formula, one built by analogy with a form of YPt₂Sn, in space group P6_3/mmc, lies 59 meV per atom below the crystal."]}, "run_times": {"this_property": ["r²SCAN single point with electric field gradients (8 atoms, 2,860 k-points): 1.8 min on 4 vCPUs (Intel Xeon).", "r²SCAN single point with electric field gradients on a coarser k-mesh as a check (8 atoms, 1,296 k-points): 42 s on 4 vCPUs (Intel Xeon).", "r²SCAN single point (8 atoms, 588 k-points): 40 s on 4 vCPUs (Intel Xeon).", "Together these used 12 vCPU-minutes."]}}